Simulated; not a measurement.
{"formula": "SrCu2(BO3)2", "space_group": "I-42m", "property": "lattice thermal conductivity", "of": {"temperature_K": 300}, "method": {"name": "the phonons' Boltzmann equation with three-phonon, four-phonon and isotope scattering but none by spins, and wave-like tunnelling between branches, on forces from r²SCAN", "program": "The DFT code, phono3py 4.13 and FourPhonon 1.3, with our own scripts for the force constants", "known_error": "In our tests near 300 K, some in PBEsol, crystals that were too anharmonic for this method or had imaginary modes came out at 0.3 to 4 times the measured value."}, "notes": ["An element's sites are numbered in the order in which the structure lists them.", "Wavevectors q are in the reciprocal axes of the conventional cell.", "The remaining notes are on the crystal's structure and ground state.", "A non-collinear magnetic order, of which none was calculated, may be lower.", "r²SCAN can choose the wrong magnetic order, or give one to a crystal that really has none."], "caution": "Some of these results are doubtful; see the notes after them.", "structure": {"cell": {"a": 8.999, "c": 6.682}, "sites": [["Sr", "4c", 0, 0.5, 0], ["Cu", "8i", 0.1148, 0.1148, 0.2233], ["B", "8i", 0.2042, 0.2042, 0.7581], ["O", "8i", 0.0982, 0.0982, 0.787], ["O", "16j", 0.1462, 0.328, 0.2447]], "relaxed_in": "r²SCAN", "starting_structure": "a measured one from the Crystallography Open Database"}, "values": {"conductivity_W_per_m_K": null}, "ground_state": {"method": "r²SCAN", "program": "dft", "energy_above_hull_meV_per_atom": 35, "magnetic_order": "antiferromagnetic"}, "notes_on_the_results": {"notes": ["The conductivity isn't settled, since the calculation gives its phonons a mean width of 8.1% of their frequencies, which is too wide for the method, whose limit is 8%. That width may be the method's error, since the crystal has stiff bonds, with phonons up to 1423 cm⁻¹, and where such bonds swing, as in a molecular ion, this method can overstate four-phonon scattering. Without four-phonon scattering, whose calculated rates are unsure once they are so high, the mean width would be 3.3%. The fitted force constants give no imaginary phonon.", "The solution itself came to 1.53 W/(m K), as a mean over directions. That and the figures below may be far off, and count as no values. In our tests, crystals that were too anharmonic mostly came out at 0.4 to 0.9 times their measured conductivities, but CuI at 4 times. The force constants were fitted to the forces in 64 randomly displaced supercells, with Born charges found by perturbation theory with PBEsol+U, on the crystal as relaxed in that, with a U of 7 eV on Cu.", "By direction, the solution came to 1.85 W/(m K) in the plane of a and b, and 0.90 along c.", "The forces are those of the antiferromagnetic state that was calculated, at 0 K. Its spins then have less symmetry than the crystal, so the fit averages the force constants over their domains, and misses the harmonic forces by 0.5%. Heat that the spins carry is left out, and so is their scattering of phonons. That scattering would lower the lattice's part, above all where the spins are disordered. In our test at 300 K, MnF₂, MnO and MnTe, and NiO and Fe₂O₃ with a U, came out at 0.7 to 1.4 times their measured conductivities, but Cr₂O₃ at 3.4 times.", "The heat capacity is 2.26 MJ/(m³ K). In displacements as large as classical thermal motion's, the cubic forces are 15% of the harmonic ones. The strongest bonds set that figure, which says little of a loosely held atom. Over all the modes, most of which carry little heat, the phonons' widths are on average 8.1% of their frequencies, and would be 3.3% without four-phonon scattering. Four-phonon collisions make 40% of the scattering of those that carry the heat.", "Half of the heat is carried by phonons below 133 cm⁻¹, and nine tenths below 411, in a spectrum that reaches 1423 and whose widest gap runs from 957 to 1201. Half is carried by free paths of over 1.8 nm, in modes that hold 5.4% of the heat capacity. Half is carried by phonons that are faster than 2.4 km/s, and half by those that live longer than 0.84 ps. These medians follow whichever modes still carry the heat, so more scattering can raise them. Those figures are of the mean over directions. In the worst one, half of the heat is carried by modes that hold 2.6% of the heat capacity, and the carriers' velocities have a median component that way of 1.6 km/s, and their lifetimes a median of 0.65 ps. In the best, those are 2.5%, 2.0 km/s and 0.87 ps.", "By frequency, in steps of 50 cm⁻¹ from zero, the shares of the heat are 18, 24, 13, 17, 4, 4, 2, 5, 7 and 2%, with 4% above 500. By branch, counted from the lowest at each wavevector, the first 6 carry 9, 10, 9, 10, 3 and 1%, and the other 60 together 60%.", "These are the 8 modes with the largest shares of the heat on this mesh of 250 wavevectors, each with its number of equivalent wavevectors, its frequency, speed and lifetime, and their joint share: branch 4 at q = (1/5, 0, 1/5), ×8, 65 cm⁻¹, 6.4 km/s, 0.87 ps, 3.0%; branch 2 at q = (1/5, 0, 2/5), ×8, 46 cm⁻¹, 3.3 km/s, 4.4 ps, 2.9%; branch 1 at q = (1/5, 0, 0), ×4, 11 cm⁻¹, 1.6 km/s, 26 ps, 2.4%; branch 2 at q = (1/5, 0, 1/5), ×8, 38 cm⁻¹, 4.2 km/s, 1.4 ps, 2.2%; branch 4 at q = (1/5, 0, 0), ×4, 64 cm⁻¹, 6.9 km/s, 1.0 ps, 1.9%; branch 5 at q = (2/5, 2/5, 1/5), ×8, 86 cm⁻¹, 3.2 km/s, 2.8 ps, 1.5%; branch 1 at q = (0, 0, 1/5), ×2, 15 cm⁻¹, 1.6 km/s, 20 ps, 1.5%; branch 2 at q = (0, 0, 1/5), ×2, 15 cm⁻¹, 1.6 km/s, 20 ps, 1.5%. The modes nearest Γ also stand for the longer waves that the mesh misses, so their shares, and those of the lowest frequencies, depend on the mesh. The four-phonon rates are sampled at random, so the lifetime and share of a mode that is scattered mostly that way can be far off.", "It would be 107% higher without four-phonon scattering, 1% higher with one isotope of each element, and the same by relaxation times. The rise without four-phonon scattering is more than those collisions' share suggests, partly since it rests on modes with little other scattering, which are sampled coarsely. Tunnelling between modes gives 34% of it, or 0.52 W/(m K), which is left out of the shares of the heat above. Our own correction for the longest sound waves, which phono3py's mesh samples poorly, gives 5% of the conductivity. In grains of 100 nm, whose walls scatter every phonon, it is 1.48 W/(m K), or 97% as much. Of the heat in those grains, tunnelling aside, half is carried below 137 cm⁻¹ and nine tenths below 418, and the lowest three branches carry 25%. With the bulk crystal's tunnelling, the conductivity within such a grain is 1.80 W/(m K) along a, 1.80 along b and 0.86 along c. Tunnelling isn't calculated again for the mean values without four-phonon scattering, with one isotope of each element and in grains, but is held at 0.52 W/(m K).", "By the fitted force constants, the lowest optical mode at Γ is 42 cm⁻¹, moving the atoms mostly along c, with 71% of its kinetic energy on Cu and 28% on O (26% on O1); and the lowest mode of the waves that double the cell, at q = (1/2, 1/2, 0), is 37 cm⁻¹, moving the atoms mostly along c, with 45% of its kinetic energy on Sr, 32% on O (29% on O2) and 18% on Cu. Under 40 cm⁻¹ the fit can be off by tens of cm⁻¹, and can hide a weak instability.", "At 300 K its phonons are strongly damped. Heat then also shifts their frequencies, which is left out, and can change the value by a third or more. The widths and the four-phonon share may be too high, and the conductivity too low, since the crystal has stiff bonds, with phonons up to 1423 cm⁻¹, and where such bonds swing, as in a molecular ion, this method can overstate four-phonon scattering.", "A separate calculation of its harmonic spectrum, by frozen waves, found no imaginary mode at its own wavevectors.", "The remaining notes are on the crystal's structure and ground state.", "Without a U, the gap in r²SCAN of a compound with moments on an open d shell can be several times too narrow."]}, "run_times": {"this_property": ["Drawing of randomly displaced supercells: 3 s on 4 vCPUs (AMD EPYC).", "r²SCAN single point, 68 runs (spin-polarised): from 25 s (66 atoms, 9 k-points) to 92 s (110 atoms, 12 k-points) on 16 vCPUs (AMD EPYC), summing to 53 min.", "PBEsol+U single point, 4 runs (22 atoms, spin-polarised): from 14 s (3×3×3 k-mesh, light settings) to 38 s (32 k-points) on 4 vCPUs (AMD EPYC), summing to 95 s.", "PBEsol+U single point (22 atoms, 192 k-points, spin-polarised): 37 s on 16 vCPUs (AMD EPYC).", "PBEsol+U search for the lowest filling of the orbitals, 2 runs (22 atoms, 16 k-points, spin-polarised, light settings): 16 to 26 s each on 4 vCPUs (AMD EPYC).", "PBEsol+U relaxation (22 atoms, 32 k-points, spin-polarised, 7 steps): 26 s on 16 vCPUs (AMD EPYC).", "PBEsol+U single point with band energies, 2 runs (22 atoms, 192 k-points, spin-polarised): 38 s (bands at 78 k-points) and 49 s (bands at 61 k-points) on 16 vCPUs (AMD EPYC).", "PBEsol+U DFPT permittivity and Born charges with their ground state (22 atoms, 72 k-points, 192-point k-mesh for the field's response in a reduced basis, spin-polarised): 5.9 min on 16 vCPUs (AMD EPYC).", "phono3py and FourPhonon, phonon Boltzmann transport with three-phonon scattering and randomly sampled four-phonon processes, after a fit of force constants to given forces (22 atoms, 250 three-phonon q-points): 3.0 min on 16 vCPUs (Intel Xeon).", "Together these used 17 vCPU-hours."]}}